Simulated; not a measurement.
{"title": "In in place of Si, by its depth in H-covered Si(001)-2×1, strained by −1.5% in its plane", "sort": "surface segregation", "process": "epitaxy on Si from the vapour, or its doping, pretreatment or contamination", "equation": "In (deep) + Si (shallow) → In (shallow) + Si (deep)", "surface": "H-covered Si(001)-2×1, strained by −1.5% in its plane: rows of dimers, eight to a cell. Each dangling bond bears H.", "series": [{"series": "surface segregation, as the dopant changes (crystal: Si; face: (001)-2×1; cover: H; strain: strained by −1.5% in its plane)", "what_changes": "the dopant", "here": "In"}, {"series": "surface segregation, as the strain changes (dopant: In; crystal: Si; face: (001)-2×1; cover: H)", "what_changes": "the strain", "here": "strained by −1.5% in its plane"}, {"series": "surface segregation, as the cover changes (dopant: In; crystal: Si; face: (001)-2×1; strain: strained by −1.5% in its plane)", "what_changes": "the cover", "here": "H"}], "method": {"slab": "The slab has 14 atomic layers, and was built, before its strain, at the bulk's r²SCAN+rVV10 lattice constants. Its lowest two layers are held, as is the underside's ending of H. The top's reconstruction and cover were chosen, and weren't tested against others. The dopant was relaxed from the lattice's sites. No other form, such as an interstitial, was searched for. For this record DFT relaxed all but the 64 held atoms of the slab's 272 (InSi₂₂₃H₄₈), in a periodic cell of 15.14 by 15.14 Å at 90° (2.29 nm²) that is 32.5 Å high. Any DFT that went into making the slab beforehand, as for its lattice constants, was done in our DFT code, another plane-wave PAW code.", "dft": "Plane-wave PAW DFT in VASP 6.6.1, with a cutoff of 500 eV, the single k-point (0.25, 0.25), Gaussian smearing of 0.02 eV and a dipole correction. Each gas is one molecule in a box, at the same cutoff. The PAW datasets are VASP's H_GW, In_d and Si, whose projectors are applied in real space on slabs. Structures were converged on r²SCAN+rVV10's own forces, to 0.03 eV/Å unless a doubt says otherwise, by our optimiser, in which a learned potential only chooses the next point. Each energy is then a single point from a fresh start, with its total moment held at a whole number. Where a closed shell on a slab had orbitals that polarise easily, or a narrow gap, a start with opposed moments was tried too, and a triplet if that won, if the gap was narrow or, in r²SCAN+rVV10, if one atom had filled and empty levels close together. A molecule with a small gap was tried at other total moments. Other methods began from r²SCAN+rVV10's moments, and on a slab kept an open shell's total. The lowest state is given, and that search can miss a lower one. The values in HSE06-D3(BJ), rev-vdW-DF2 and RPBE are such single points on r²SCAN+rVV10's structures, and not those methods' own minima or saddles. RPBE has no dispersion term, so can put a state that dispersion binds, as it does a large adsorbed molecule, far too high. Short launches in RPBE start each run, seed its spins, and print the charges of r²SCAN+rVV10's orbitals, which they then hold still. Their energies and forces, of which VASP can warn, aren't used.", "search": "Each slab was relaxed by DFT from the built lattice, with no search for rebuilt forms, so a lower form may exist."}, "known_errors": ["This sort of step missed our check against measurements. Against 6 measured segregation enthalpies on Si(001) and Ge(001), r²SCAN+rVV10 was off by 0.29 eV on average (53% of their mean size), and too low in 4. On the same structures the error was 0.30 eV (53%) in HSE06-D3(BJ), 0.26 eV (47%) in rev-vdW-DF2, 0.28 eV (51%) in RPBE. Of 9 differences over 0.3 eV between those cases, r²SCAN+rVV10 had the right sign in 8, and was off by 0.39 eV (72%) on average. The references are all one laboratory's, from growth that may not have reached equilibrium, and no compound was checked. These checks, and any counts of repeated searches, are from calculations in our DFT code, another code. On our DFT code's structures for 81 cases, VASP's barriers and energies differed from that code's by a mean 0.016 eV in r²SCAN+rVV10 (1.4% of their mean size), by 0.009 eV or less in HSE06-D3(BJ) and RPBE (under 1%), and by 0.031 eV in rev-vdW-DF2 (3%). In the 38 quickest of 64 cases that were repeated whole, r²SCAN+rVV10's values differed by a median 0.013 eV (1%). But three of those searches ended with another path or site, and had values up to fourfold, or 1.5 eV, apart.", "In our DFT code, a finer k-mesh moved barriers and reaction energies by under 0.01 eV on average (under 1%), and by 0.17 eV at most.", "Segregation energies can depend more on the k-mesh than that average, where the dopant gives a carrier. A dopant can also give its carrier to the surface's own states, and its energy then needn't have levelled off by the deep reference's layer. Those tests were in our DFT code.", "Energies are electronic ones, extrapolated to no smearing, with no zero-point, thermal or entropy terms and no spin–orbit coupling. They hold for this slab and coverage, and the slab's size wasn't varied for this case."], "values": [{"quantity": "segregation energy to the top atomic layer", "definition": "The neutral slab's energy with the In atom there, less that with it in the ninth atomic layer, so it's negative where the shallower site is favoured. There is one In atom to 229 Å² of the face, so neither state is the dilute bulk's. In a covered site the In atom starts bonded to that site's H.", "eV": {"r²SCAN+rVV10": -0.43, "HSE06-D3(BJ)": -0.45, "rev-vdW-DF2": -0.47, "RPBE": -0.52}, "agreement": "The slab's 3 methods with dispersion agree on the sign, and span 0.04 eV, or 9% of r²SCAN+rVV10's value. RPBE, without dispersion, has the same sign as r²SCAN+rVV10."}, {"quantity": "segregation energy to the second atomic layer", "definition": "As for the value before, at this site.", "eV": {"r²SCAN+rVV10": -0.21, "HSE06-D3(BJ)": -0.21, "rev-vdW-DF2": -0.23, "RPBE": -0.23}, "agreement": "The slab's 3 methods with dispersion agree on the sign, and span 0.02 eV, or 10% of r²SCAN+rVV10's value. RPBE, without dispersion, has the same sign as r²SCAN+rVV10."}, {"quantity": "segregation energy to the third atomic layer (between the dimer rows)", "definition": "As for the value before, at this site.", "eV": {"r²SCAN+rVV10": -0.41, "HSE06-D3(BJ)": -0.43, "rev-vdW-DF2": -0.39, "RPBE": -0.41}, "agreement": "The slab's 3 methods with dispersion agree on the sign, and span 0.04 eV, or 10% of r²SCAN+rVV10's value. RPBE, without dispersion, has the same sign as r²SCAN+rVV10."}, {"quantity": "segregation energy to the third atomic layer (under a dimer row)", "definition": "As for the value before, at this site.", "eV": {"r²SCAN+rVV10": 0.09, "HSE06-D3(BJ)": 0.11, "rev-vdW-DF2": 0.08, "RPBE": 0.07}, "agreement": "The slab's 3 methods with dispersion agree on the sign, and span 0.03 eV. RPBE, without dispersion, has the same sign as r²SCAN+rVV10."}, {"quantity": "segregation energy to the fourth atomic layer (between the dimer rows)", "definition": "As for the value before, at this site.", "eV": {"r²SCAN+rVV10": -0.27, "HSE06-D3(BJ)": -0.28, "rev-vdW-DF2": -0.25, "RPBE": -0.28}, "agreement": "The slab's 3 methods with dispersion agree on the sign, and span 0.03 eV, or 11% of r²SCAN+rVV10's value. RPBE, without dispersion, has the same sign as r²SCAN+rVV10."}, {"quantity": "segregation energy to the fourth atomic layer (under a dimer row)", "definition": "As for the value before, at this site.", "eV": {"r²SCAN+rVV10": 0.26, "HSE06-D3(BJ)": 0.25, "rev-vdW-DF2": 0.23, "RPBE": 0.24}, "agreement": "The slab's 3 methods with dispersion agree on the sign, and span 0.03 eV, or 12% of r²SCAN+rVV10's value. RPBE, without dispersion, has the same sign as r²SCAN+rVV10."}, {"quantity": "segregation energy to the sixth atomic layer", "definition": "As for the value before, at this site.", "eV": {"r²SCAN+rVV10": -0.03, "HSE06-D3(BJ)": -0.05, "rev-vdW-DF2": -0.02, "RPBE": -0.02}, "agreement": "The slab's 3 methods with dispersion agree on the sign, and span 0.03 eV."}, {"quantity": "segregation energy to the top atomic layer, with that site's H gone to the gas as ½ H₂", "definition": "The energy of the slab with a bare In atom in its top layer and of half a H₂ molecule, less that of the wholly covered slab with the In atom in the ninth atomic layer.", "eV": {"r²SCAN+rVV10": -0.61, "HSE06-D3(BJ)": -0.8, "rev-vdW-DF2": -0.6, "RPBE": -0.68}, "agreement": "The slab's 3 methods with dispersion agree on the sign, and span 0.20 eV, or 33% of r²SCAN+rVV10's value. RPBE, without dispersion, has the same sign as r²SCAN+rVV10."}], "notes": ["HSE06-D3(BJ)'s values, and any that build on them, are less sure for the state “In in the top atomic layer”, the state “In in the second atomic layer”, the state “In in the third atomic layer (between the dimer rows)”, the state “In in the third atomic layer (under a dimer row)”, the state “In in the fourth atomic layer (between the dimer rows)”, the state “In in the fourth atomic layer (under a dimer row)”, the state “In in the sixth atomic layer” and the state “In in the ninth atomic layer”, where r²SCAN+rVV10's gap is under 0.3 eV, since exact exchange on so few k-points can open a false gap.", "HSE06-D3(BJ)'s exact exchange is on VASP's coarser grid (PRECFOCK = Fast). "], "states": {"about": "All of these are r²SCAN+rVV10's, unless a key names another method. An atom's number is its place in the cell, and a bonded neighbour is any atom within about 1.3 times the sum of the covalent radii, which at a saddle can be a mere contact. An atom's moment is that within its Voronoi cell. A slab's gap and edges are those of the whole thin slab at its k-points, surface states and underside included, so they aren't the material's own. Those points omit Γ, so they can overstate even the slab's gap, and serve only to compare states. Where a molecule has no bound empty level, its LUMO is a state of its box. The dipole is the whole cell's, and is positive where its positive end is on top. Bader's charges are left out where their basins were doubtful, and on a slab with covalent bonds between like atoms, where their signs can mislead. Hirshfeld's are on another scale, and are usually several times smaller. ", "each": [{"state": "In in the top atomic layer", "formula": "InSi₂₂₃H₄₈", "forms_relaxed_by_dft": 1, "bonded_neighbours_Å": {"In11": "H271 1.72, Si12 2.62, Si23 2.67, Si27 2.67"}, "hirshfeld_charges_e": {"In11": 0.18}, "moments_muB": {"cell": 1.0, "Si27": 0.18, "Si23": 0.17, "In11": 0.11}, "gap_eV": {"r²SCAN+rVV10": 0.29, "HSE06-D3(BJ)": 0.56}, "band_edges_from_the_vacuum_eV": {"r²SCAN+rVV10": {"highest_filled": -5.06, "lowest_empty": -4.78}, "HSE06-D3(BJ)": {"highest_filled": -5.28, "lowest_empty": -4.72}}, "dipole_e_Å": 0.08, "positions_Å": "In11 8.31 7.57 25.22; Si12 10.90 7.57 24.83; Si23 7.65 5.70 23.44; Si27 7.65 9.45 23.44; H271 7.51 7.58 26.74"}, {"state": "In in the second atomic layer", "formula": "InSi₂₂₃H₄₈", "forms_relaxed_by_dft": 1, "bonded_neighbours_Å": {"In23": "Si38 2.52, Si11 2.58, Si7 2.59, Si39 2.60"}, "hirshfeld_charges_e": {"In23": 0.1}, "moments_muB": {"cell": 1.0, "Si7": 0.15, "Si11": 0.13}, "gap_eV": {"r²SCAN+rVV10": 0.13, "HSE06-D3(BJ)": 0.32}, "band_edges_from_the_vacuum_eV": {"r²SCAN+rVV10": {"highest_filled": -4.97, "lowest_empty": -4.84}, "HSE06-D3(BJ)": {"highest_filled": -5.16, "lowest_empty": -4.85}}, "dipole_e_Å": 0.2, "positions_Å": "Si7 8.44 3.60 24.95; Si11 8.39 7.78 24.99; In23 7.54 5.70 23.73; Si38 5.55 5.70 22.17; Si39 9.46 5.66 21.98"}, {"state": "In in the third atomic layer (between the dimer rows)", "formula": "InSi₂₂₃H₄₈", "forms_relaxed_by_dft": 1, "bonded_neighbours_Å": {"In38": "Si23 2.50, Si22 2.50, Si58 2.60, Si54 2.60"}, "hirshfeld_charges_e": {"In38": 0.1}, "moments_muB": {"cell": 1.0, "Si58": 0.15, "Si54": 0.15}, "gap_eV": {"r²SCAN+rVV10": 0.21, "HSE06-D3(BJ)": 0.45}, "band_edges_from_the_vacuum_eV": {"r²SCAN+rVV10": {"highest_filled": -4.98, "lowest_empty": -4.77}, "HSE06-D3(BJ)": {"highest_filled": -5.22, "lowest_empty": -4.77}}, "dipole_e_Å": 0.13, "positions_Å": "Si22 3.53 5.68 23.67; Si23 7.83 5.68 23.67; In38 5.68 5.68 22.39; Si54 5.68 3.71 20.69; Si58 5.68 7.65 20.69"}, {"state": "In in the third atomic layer (under a dimer row)", "formula": "InSi₂₂₃H₄₈", "forms_relaxed_by_dft": 1, "bonded_neighbours_Å": {"In39": "Si24 2.54, Si23 2.54, Si55 2.55, Si59 2.55"}, "hirshfeld_charges_e": {"In39": 0.1}, "moments_muB": {"cell": 1.0, "Si59": 0.14, "Si55": 0.14, "In39": 0.11}, "gap_eV": {"r²SCAN+rVV10": 0.21, "HSE06-D3(BJ)": 0.45}, "band_edges_from_the_vacuum_eV": {"r²SCAN+rVV10": {"highest_filled": -5.03, "lowest_empty": -4.82}, "HSE06-D3(BJ)": {"highest_filled": -5.26, "lowest_empty": -4.81}}, "dipole_e_Å": 0.05, "positions_Å": "Si23 7.53 5.68 23.73; Si24 11.41 5.68 23.73; In39 9.47 5.68 22.08; Si55 9.47 3.69 20.49; Si59 9.47 7.67 20.49"}, {"state": "In in the fourth atomic layer (between the dimer rows)", "formula": "InSi₂₂₃H₄₈", "forms_relaxed_by_dft": 1, "bonded_neighbours_Å": {"In58": "Si75 2.52, Si74 2.52, Si42 2.57, Si38 2.57"}, "hirshfeld_charges_e": {"In58": 0.1}, "moments_muB": {"cell": 1.0, "Si38": 0.14, "Si42": 0.14}, "gap_eV": {"r²SCAN+rVV10": 0.13, "HSE06-D3(BJ)": 0.31}, "band_edges_from_the_vacuum_eV": {"r²SCAN+rVV10": {"highest_filled": -4.86, "lowest_empty": -4.73}, "HSE06-D3(BJ)": {"highest_filled": -5.08, "lowest_empty": -4.78}}, "dipole_e_Å": 0.28, "positions_Å": "Si38 5.69 5.56 22.43; Si42 5.66 9.59 22.43; In58 5.68 7.57 20.83; Si74 3.72 7.59 19.25; Si75 7.64 7.55 19.25"}, {"state": "In in the fourth atomic layer (under a dimer row)", "formula": "InSi₂₂₃H₄₈", "forms_relaxed_by_dft": 1, "bonded_neighbours_Å": {"In59": "Si75 2.48, Si76 2.48, Si43 2.53, Si39 2.53"}, "hirshfeld_charges_e": {"In59": 0.08}, "moments_muB": {"cell": 1.0, "Si39": 0.13, "Si43": 0.13}, "gap_eV": {"r²SCAN+rVV10": 0.1, "HSE06-D3(BJ)": 0.28}, "band_edges_from_the_vacuum_eV": {"r²SCAN+rVV10": {"highest_filled": -4.87, "lowest_empty": -4.77}, "HSE06-D3(BJ)": {"highest_filled": -5.07, "lowest_empty": -4.79}}, "dipole_e_Å": 0.2, "positions_Å": "Si39 9.49 5.56 22.12; Si43 9.44 9.59 22.12; In59 9.47 7.57 20.58; Si75 7.37 7.60 19.25; Si76 11.56 7.55 19.25"}, {"state": "In in the sixth atomic layer", "formula": "InSi₂₂₃H₄₈", "forms_relaxed_by_dft": 1, "bonded_neighbours_Å": {"In87": "Si71 2.49, Si75 2.50, Si103 2.53, Si102 2.57"}, "hirshfeld_charges_e": {"In87": 0.09}, "moments_muB": {"cell": 1.0, "Si102": 0.19}, "gap_eV": {"r²SCAN+rVV10": 0.15, "HSE06-D3(BJ)": 0.37}, "band_edges_from_the_vacuum_eV": {"r²SCAN+rVV10": {"highest_filled": -4.88, "lowest_empty": -4.73}, "HSE06-D3(BJ)": {"highest_filled": -5.1, "lowest_empty": -4.73}}, "dipole_e_Å": 0.14, "positions_Å": "Si71 7.49 3.64 19.46; Si75 7.47 7.71 19.45; In87 7.55 5.67 18.02; Si102 5.53 5.69 16.43; Si103 9.56 5.67 16.49"}, {"state": "In in the ninth atomic layer", "formula": "InSi₂₂₃H₄₈", "forms_relaxed_by_dft": 1, "bonded_neighbours_Å": {"In139": "Si123 2.50, Si122 2.51, Si151 2.52, Si155 2.54"}, "hirshfeld_charges_e": {"In139": 0.09}, "moments_muB": {"cell": 1.0, "Si155": 0.11}, "gap_eV": {"r²SCAN+rVV10": 0.11, "HSE06-D3(BJ)": 0.29}, "band_edges_from_the_vacuum_eV": {"r²SCAN+rVV10": {"highest_filled": -4.82, "lowest_empty": -4.71}, "HSE06-D3(BJ)": {"highest_filled": -5.05, "lowest_empty": -4.76}}, "dipole_e_Å": 0.23, "positions_Å": "Si122 5.54 7.61 15.32; Si123 9.61 7.55 15.38; In139 7.60 7.57 13.89; Si151 7.60 5.57 12.36; Si155 7.55 9.59 12.36"}, {"state": "In in the top atomic layer, without that site's H", "formula": "InSi₂₂₃H₄₇", "forms_relaxed_by_dft": 1, "bonded_neighbours_Å": {"In11": "Si27 2.52, Si23 2.52, Si12 2.59"}, "hirshfeld_charges_e": {"In11": 0.22}, "gap_eV": {"r²SCAN+rVV10": 1.21, "HSE06-D3(BJ)": 1.62}, "band_edges_from_the_vacuum_eV": {"r²SCAN+rVV10": {"highest_filled": -4.86, "lowest_empty": -3.65}, "HSE06-D3(BJ)": {"highest_filled": -5.08, "lowest_empty": -3.46}}, "dipole_e_Å": 0.36, "positions_Å": "In11 8.44 7.57 24.69; Si12 11.02 7.57 24.81; Si23 7.60 5.54 23.47; Si27 7.60 9.61 23.47"}, {"state": "H₂ in the gas", "formula": "H₂", "bonded_neighbours_Å": {"H1": "H2 0.74"}, "hirshfeld_charges_e": {"H1": 0.0}, "homo_lumo_gap_eV": {"r²SCAN+rVV10": 10.86, "HSE06-D3(BJ)": 11.46}}]}, "run_times": ["r²SCAN+rVV10 relaxation in VASP, with the learned potential PET-MAD choosing the steps, 9 runs (271 to 272 atoms): 4,006 to 26,508 s each on 32 vCPUs (AMD EPYC, Intel Xeon).", "r²SCAN+rVV10 single point in VASP, after a rough start in RPBE, 9 runs (271 to 272 atoms): 1,337 to 5,204 s each on 32 vCPUs (AMD EPYC, Intel Xeon).", "r²SCAN+rVV10 relaxation of a molecule in VASP, with the learned potential PET-MAD choosing the steps (2 atoms): 67 s on 8 vCPUs (AMD EPYC).", "r²SCAN+rVV10 single point of a molecule in VASP, after a rough start in RPBE (2 atoms): 107 s on 8 vCPUs (Intel Xeon).", "rev-vdW-DF2 single point in VASP, after a rough start in RPBE, 9 runs (271 to 272 atoms): 631 to 2,701 s each on 32 vCPUs (AMD EPYC, Intel Xeon).", "RPBE single point in VASP, after a rough start in RPBE, 9 runs (271 to 272 atoms): 594 to 2,269 s each on 32 vCPUs (AMD EPYC, Intel Xeon).", "HSE06-D3(BJ) single point in VASP, after a rough start in RPBE, 9 runs (271 to 272 atoms): 5,978 to 16,264 s each on 32 vCPUs (AMD EPYC, Intel Xeon).", "rev-vdW-DF2 single point of a molecule in VASP, after a rough start in RPBE (2 atoms): 34 s on 8 vCPUs (AMD EPYC).", "RPBE single point of a molecule in VASP, after a rough start in RPBE (2 atoms): 19 s on 8 vCPUs (AMD EPYC).", "HSE06-D3(BJ) single point of a molecule in VASP, after a rough start in RPBE (2 atoms): 26 s on 8 vCPUs (AMD EPYC)."]}